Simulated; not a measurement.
{"formula": "Tl(HF)2(AsF6)", "space_group": "C2/m", "property": "Bader charges", "method": {"name": "r²SCAN, with Bader's analysis of the density", "program": "our DFT code", "known_error": "In our tests on over 100 crystals, our DFT code's and VASP's mean charges of an element differed by 0.01 e in the median, and by about 0.3 e at most, in perchlorates, where our DFT code's match a calculation with all the electrons."}, "notes": ["Sites are numbered by element in the order of the structure's list, and are given only where an element's atoms differ by 0.05 e or more.", "A Bader charge is not an oxidation state: in a salt it's usually smaller, and in an alloy it also counts how the atoms share the space.", "Our own script averages the atoms' charges, and gives any maximum of the density on a bond between two like atoms of a non-metal or metalloid to those atoms.", "The values leave out spin–orbit coupling.", "The remaining notes are on the crystal's structure and ground state.", "Without spin–orbit coupling, the gap in r²SCAN of a halide of Tl or Pb is typically about 10% too narrow."], "values": {"mean_charges_e": {"Tl": 0.94, "As": 3.26, "H": 0.75, "F": -0.71}, "charges_of_unlike_sites_e": {"F1": -0.69, "F2": -0.77, "F3": -0.69}, "mean_basin_volumes_Å3": {"Tl": 31.2, "As": 5.0, "H": 1.1, "F": 15.7}}, "structure": {"cell": {"a": 8.645, "b": 5.345, "c": 7.758, "beta": 102.53}, "sites": [["Tl", "2a", 0, 0, 0], ["As", "2c", 0, 0, 0.5], ["H", "4i", 0.2945, 0, 0.7612], ["F", "4i", 0.2077, 0, 0.5524], ["F", "4i", 0.3205, 0, 0.8867], ["F", "8j", 0.0003, 0.2276, 0.3405]], "relaxed_in": "r²SCAN", "starting_structure": "a calculated one from the Alexandria database"}, "ground_state": {"method": "r²SCAN", "program": "our DFT code", "energy_above_hull_meV_per_atom": 28, "magnetic_order": "none"}, "notes_on_the_results": {"notes": ["The basins leave out 6% of the cell, where the density is under 0.001 electrons per bohr³."]}, "run_times": {"this_property": ["Our DFT code, r²SCAN single point with Bader charges (12 atoms, 240 k-points): 15 s on 4 vCPUs (AMD EPYC)."]}}